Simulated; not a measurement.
{"formula": "ScHfSe3", "space_group": "C2/m", "property": "optical response and colour of a metal", "method": {"name": "r²SCAN", "program": "dft", "known_error": "In our tests on 21 metals, its reflectance near 633 nm missed the measured one by 4 percentage points in the median, but by 19 to 28 in copper, TiN and AuAl₂, and in an earlier test by 38 in VN."}, "notes": ["The spectrum is that of independent particles, without local fields or spin–orbit coupling. The free electrons' damping isn't calculated, but taken as 0.1 eV. The transitions between bands are smeared by 0.1 eV, and their lifetimes, which would smooth peaks and dips, are left out.", "A reflectance is a flat surface's at normal incidence, and the colour is that of its mirror reflection in daylight. They and ε are means over polarisations. The film is free-standing and has that mean ε, and the sunlight is AM1.5G. The sphere is far smaller than the wavelength, and a value for a range is a mean over photon energy. The dip is the lowest clear local minimum from 390 to 750 nm, and its place is only rough.", "The lowest plasmon is taken as the first energy at which ε₁ rises through zero with an ε₂ under 2, or under 5 if that zero is sharp. The strongest peak of energy loss can lie far higher."], "values": {"unscreened_plasma_energy_of_free_electrons_eV": 3.44, "least_unscreened_plasma_energy_over_polarisations_eV": 2.54, "polarisation_of_plasmon_and_onset": "in the direction in which the crystal conducts best", "lowest_plasmon_eV": 1.56, "interband_onset_eV": null, "width_of_clear_window_above_plasmon_eV": 0.57, "reflectance_percent": {"450 nm": 32, "550 nm": 25, "633 nm": 19, "650 nm": 18}, "permittivity_at_633_nm": {"ε1": 5.9, "ε2": 1.9}, "dip_in_reflectance": {"wavelength_nm": 700, "reflectance_percent": 16}, "interband_ε2": {"0.5 eV": 4.9, "0.75 eV": 2.1, "1 eV": 2.5, "1.25 eV": 3.6, "1.5 eV": 3.9, "2 eV": 1.8, "3 eV": 8.2, "5 eV": 6.4}, "colour_CIELAB": {"L*": 56, "a*": -4, "b*": -11, "C*": 12}, "sunlight_absorbed_by_an_opaque_piece_percent": 64, "daylight_through_a_10_nm_film_percent": 67, "width_of_hyperbolic_range_eV": 0.25, "absorption_of_a_small_sphere_in_water_um2_per_um3": {"400 to 700 nm": 7.1, "700 to 1350 nm": 15}, "mean_interband_ε2_from_800_to_2500_nm": 3.2}, "structure": {"cell": {"a": 6.565, "b": 11.492, "c": 6.573, "beta": 109.62}, "sites": [["Sc", "4g", 0, 0.1636, 0], ["Hf", "4h", 0, 0.3389, 0.5], ["Se", "4i", 0.2525, 0, 0.2486], ["Se", "8j", 0.2484, 0.1678, 0.7456]], "relaxed_in": "r²SCAN", "starting_structure": "a calculated one from the Alexandria database"}, "ground_state": {"method": "r²SCAN", "program": "dft", "energy_above_hull_meV_per_atom": 46, "magnetic_order": "none"}, "notes_on_the_results": {"notes": ["The free electrons' plasma energy is 3.44 eV (4.2 at 53° from a, 3.4 at 34° from c and 2.5 along b). The plasmon is given for light polarised in the direction in which the crystal conducts best. With the transitions between bands, the lowest plasmon lies at 1.56 eV, where that polarisation's ε₁ rises through zero and ε₂, with the free electrons' part, is 1.3.", "Up to 8 eV, the mean ε₂ of the transitions between bands has local peaks of 4.2 at 1.4 eV and 9.8 at 3.4 eV. For light polarised in the direction in which the crystal conducts best, the ε₂ of the transitions between bands is already over 1 at 0.3 eV, the lowest energy that is looked at, so no onset is given. But it falls under 1 higher up. Counting only energies below 5 eV, it stays there longest from 1.27 eV, and that stretch ends at 2.13 eV. It stays under 1 from the plasmon up to 2.13 eV, which is a clear window of 0.57 eV.", "At 633 nm, by axis, ε is 4.0 + 0.99i at 54° from c, 4.8 + 2.9i along b and 8.8 + 1.9i at 35° from a. Depending on the polarisation, the reflectance runs from 12 to 25%, a contrast of 13 points.", "Between 0.5 and 5 eV, a small sphere of it in water absorbs with its most prominent peak at 1.34 eV, where its cross-section for each volume is 32 μm² per μm³ and ε is −3.4 + 1.7i for the polarisation that absorbs most. By 5 eV that cross-section has risen further, to 43. The sphere's plasmon needs ε₁ near −3.5 and a small ε₂.", "From 1.20 eV to 1.45 eV the crystal is hyperbolic: ε₁ is negative for one polarisation and positive for another, and in both larger in size than ε₂. The loss matters least at 1.33 eV, where ε is −3.6 + 1.7i at 55° from a and 3.3 + 1.5i at 35° from c. Its lower end is set by the positive ε₁, and just beyond it ε is 1.3 + 1.4i at 35° from c. Its upper end is set by the negative ε₁, and just beyond it ε is −1.4 + 1.4i at 55° from a."]}, "run_times": {"this_property": ["r²SCAN single point with independent-particle optics (10 atoms, 294 k-points, 173 bands, k·p interpolation between the k-points): 45 s on 16 vCPUs (AMD EPYC)."]}}